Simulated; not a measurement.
{"formula": "MoAs2O7", "space_group": "P2_1/c", "property": "band gap", "method": {"name": "HSE06, without phonons or spin–orbit coupling, but for the values that name the coupling", "program": "dft", "known_error": "In our tests on 25 oxides of early transition metals to which it gave 2 to 4 eV, HSE06 missed the measured gap, mostly an edge of absorption, by 0.4 eV on average, and was usually too wide."}, "notes": ["Coordinates of k are in the reciprocal axes of the conventional cell."], "values": {"band_gap_eV": 3.77, "gap_type": "indirect", "valence_top_at": "zone-boundary point k = (0.5, 0, 0)", "conduction_bottom_at": "zone-boundary point k = (0.5, 0.5, −0.5)", "least_direct_gap_eV": 4.02, "least_direct_gap_at": "zone-boundary point k = (0.5, 0, 0)", "band_gap_with_spin_orbit_eV": 3.75}, "structure": {"cell": {"a": 7.682, "b": 4.54, "c": 16.697, "beta": 107.09}, "sites": [["Mo", "4e", 0.0652, -0.0001, 0.4007], ["As", "4e", 0.2347, 0.5397, 0.5582], ["As", "4e", 0.3974, 0.5544, 0.2864], ["O", "4e", 0.016, 0.2194, 0.6835], ["O", "4e", 0.0988, 0.2414, 0.525], ["O", "4e", 0.1585, 0.7469, 0.6254], ["O", "4e", 0.2164, 0.2263, 0.3763], ["O", "4e", 0.2516, 0.745, 0.4766], ["O", "4e", 0.4423, 0.1829, 0.2666], ["O", "4e", 0.4446, 0.0915, 0.106]], "relaxed_in": "r²SCAN+U+rVV10 (U = 2.7 eV on Mo)", "starting_structure": "a measured one from the Crystallography Open Database"}, "ground_state": {"method": "r²SCAN+U+rVV10", "program": "dft", "energy_above_hull_meV_per_atom": 30, "band_gap_eV": 2.97, "magnetic_order": "none"}, "notes_on_the_results": {"notes": ["The gap with spin–orbit coupling is HSE06's, less the 0.02 eV that the coupling takes from the gap in r²SCAN on this structure.", "The remaining notes are on the crystal's structure and ground state.", "An estimate puts this formula's other structure higher. It rests on a stored DFT result in the DFT code's r²SCAN+U, shifted by a fit to the scale of the DFT code's r²SCAN+U+rVV10. Only the shift depends on a structure that a learned potential relaxed."]}, "run_times": {"this_property": ["HSE06 single point with band energies (40 atoms, 18 k-points, bands at 6 k-points): 54 s on 16 vCPUs (AMD EPYC).", "r²SCAN single point (40 atoms, 18 k-points): 25 s on 4 vCPUs (AMD EPYC).", "r²SCAN single point (40 atoms, 70 k-points): 19 s on 16 vCPUs (AMD EPYC).", "r²SCAN single point with band energies, 2 runs (40 atoms, 18 k-points): 20 s (bands at 33 k-points) and 21 s (bands at 53 k-points) on 16 vCPUs (AMD EPYC).", "r²SCAN+SOC single point with band energies (40 atoms, 18 k-points, with a search for the band edges over many further k-points): 38 s on 16 vCPUs (AMD EPYC).", "Together these used 42 vCPU-minutes.", "Of these, the runs added for a hybrid functional (methods run: HSE06) used 14 vCPU-minutes.", "Of these, the runs added for a study of the band edges with spin–orbit coupling (methods run: r²SCAN, r²SCAN+SOC) used 28 vCPU-minutes.", "A calculation may also rest on runs that weren't added for it."]}}